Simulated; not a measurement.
{"formula": "La3MgCo", "space_group": "Pm-3m", "property": "orbital make-up of the electronic states", "method": {"name": "r²SCAN, with Löwdin's projections of the states", "program": "our DFT code", "known_error": "In our tests on 61 crystals, our DFT code and VASP agreed within 0.05 eV on a centre and 1 point on a share nine times in ten, but another choice of orbitals often changes a share by 10 to 60% of itself, and typically moves a centre by 0.1 eV, or by 0.3 for an early metal's d and 0.7 for a metal's p."}, "notes": ["Our DFT code projects the states on free atoms' orbitals, made orthogonal by Löwdin's method, and our own script averages over energy, so counts and shares are approximate.", "A shell's centre is the mean energy of the middle 80% of its filled states, over all its element's atoms, and its marks are the means around their 10% and 90% points. Its count includes its share of the bonds, so a formally empty shell has one too.", "Energies are from the Fermi level, and states are counted down to −12 eV, or −17 for La 5d. A shell may have gaps between its marks, so its centre is a mean and needn't be a level. Weight in a distant band can pull a mark far out, and the centre too.", "Densities of states are of both spins, and are converged to about 5%, except beside narrow peaks and in dips. Those at the Fermi level are averaged over about 0.1 eV, so beside a steep edge they take in its tail.", "The rest of the states lies in shells that aren't named, such as most elements' outer s, or in no orbital, as between the atoms. Most metals' empty p shells aren't projected on, so their neighbours' counts and shares take in part of that weight.", "The d shell of La is wide enough to take in part of the neighbours' states, so its weight in the filled states and at the Fermi level can be too high.", "The f shell of La is empty in the free atom, so its count is mixed in from other states, and its weight in the filled states and at the Fermi level depends much on the projection.", "The remaining notes are on the crystal's structure and ground state.", "r²SCAN puts the magnetic metals Cr, Fe and Co too low in energy beside many of their compounds, so one that has been made can seem unstable, most of all where that element is among its competing phases."], "values": {"filled_shells": {"La 5d": {"electrons_per_atom": 2.4, "centre_eV": -1.52, "lower_mark_eV": -2.9, "upper_mark_eV": -0.2}, "La 4f": {"electrons_per_atom": 0.2, "centre_eV": -1.36, "lower_mark_eV": -2.4, "upper_mark_eV": -0.1}, "Co 3d": {"electrons_per_atom": 7.9, "centre_eV": -2.18, "lower_mark_eV": -2.7, "upper_mark_eV": -1.4}}, "states_at_the_fermi_level_per_eV_per_atom": 1.18, "mean_states_per_eV_per_atom_in_ranges_from_the_fermi_level": {"−1.5 to 0 eV": 0.89, "−0.3 to 0 eV": 1.19, "0 to 0.3 eV": 1.28, "0 to 1.5 eV": 1.22}, "shares_at_the_fermi_level_percent": {"La 5d": 68, "La 4f": 7, "Co 3d": 5, "the rest": 19}, "states_at_the_fermi_level_per_eV_per_atom_of_its_element": {"La 5d": 1.35, "La 4f": 0.15, "Co 3d": 0.3}}, "structure": {"cell": {"a": 5.391}, "sites": [["La", "3c", 0, 0.5, 0.5], ["Mg", "1a", 0, 0, 0], ["Co", "1b", 0.5, 0.5, 0.5]], "relaxed_in": "r²SCAN", "starting_structure": "a calculated one from the Alexandria database"}, "ground_state": {"method": "r²SCAN", "program": "our DFT code", "energy_above_hull_meV_per_atom": 55, "magnetic_order": "none"}, "notes_on_the_results": {"notes": ["Within 1.5 eV of the Fermi level the density of states, per eV and atom and averaged over about 0.1 eV, is highest (1.46) at +1.45 eV. Within 1.5 eV of the Fermi level it is lowest (0.57) at −0.60 eV."]}, "run_times": {"this_property": ["Our DFT code, r²SCAN single point with density of states (5 atoms, 7×7×7 k-mesh, 12×12×12 k-mesh for the density of states): 17 s on 4 vCPUs (AMD EPYC)."]}}